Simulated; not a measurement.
{"formula": "LiAc2CoO6", "space_group": "I4/mmm", "property": "refractive index and optical absorption", "method": {"name": "r²SCAN+U by independent particles, moved to HSE06's gap, without excitons, local fields, phonons or spin–orbit coupling", "program": "dft", "known_error": "We have no test on magnets, and in our tests on 54 other crystals with direct gaps over 1.2 eV, it missed the refractive index measured below the gap by 3% on average."}, "notes": ["Spin–orbit coupling, which is left out, narrows the band gap by an estimated 0.10 eV, and may move the onsets by as much.", "The onsets share the error of HSE06's gap. In our tests on 44 magnetic insulators of 3d metals, HSE06 missed the measured gap, mostly an edge of absorption, by 0.7 eV on average, and was usually too wide.", "The remaining notes are on the crystal's structure and ground state.", "In our tests on oxides, the gap in r²SCAN with a U missed measured ones by 0.5 eV on average, and was about as often too wide as too narrow.", "With spin–orbit coupling a gap in r²SCAN+U is usually too narrow, so it needn't be nearer the real one than the gap without.", "r²SCAN+U can choose the wrong magnetic order, or give one to a crystal that really has none.", "With a U, an order of the d orbitals can distort a crystal far more than it really does."], "caution": "Some of these results are doubtful; see the notes after them.", "values": {"refractive_index_at_long_wavelengths": 2.59, "electronic_permittivity": 6.68, "refractive_index_at_589_nm": 3.38, "refractive_index_at_589_nm_by_polarisation": {"across c": 3.47, "along c": 3.21}, "abbe_number": null, "onset_of_direct_absorption_at_1_per_μm_eV": 2.07, "onset_above_band_gap_eV": 0.32, "onset_of_direct_absorption_at_10_per_μm_eV": 2.23, "direct_absorption_at_589_nm_per_μm": 3.2, "efficiency_of_an_ideal_solar_cell_0.5_μm_thick_by_direct_absorption_percent": 17.6}, "structure": {"cell": {"a": 5.483, "c": 7.832}, "sites": [["Li", "2a", 0, 0, 0], ["Co", "2b", 0, 0, 0.5], ["Ac", "4d", 0, 0.5, 0.25], ["O", "4e", 0, 0, 0.2611], ["O", "8h", 0.2625, 0.2625, 0]], "relaxed_in": "r²SCAN+U (U = 2.3 eV on Co)", "starting_structure": "a calculated one from the Alexandria database"}, "ground_state": {"method": "r²SCAN+U", "program": "dft", "energy_above_hull_meV_per_atom": 0, "magnetic_order": "antiferromagnetic"}, "notes_on_the_results": {"notes": ["Every transition is moved up by 1.05 eV, which makes the least direct gap 2.00 eV, as in HSE06. The band gap in HSE06 is 1.75 eV, and without phonons nothing is absorbed between the two.", "The transition across r²SCAN+U's least direct gap is forbidden or nearly so: its Kane energy 2|p|²/m is under 0.01 eV. No transition at that point up to 3.0 eV higher has a mean Kane energy of 1 eV.", "The polarisations' onsets lie close together: their spread, from where one reaches 1 per μm to where all do, is 0.05 eV.", "Up to 9 eV, the mean ε₂, smoothed by 0.1 eV, has peaks of 5.5 at 2.4 eV, 8.5 at 3.3 eV and 3.9 at 5.6 eV.", "Light of 589 nm lies above the direct gap, so the index there is the real part of a complex one, which we haven't tested and which can change fast with the wavelength. The mean index doesn't rise from 656 nm to 486, where it is 2.98 and 2.56, so it has no Abbe number.", "Sunlight (AM1.5G) offers 21.0 mA/cm² above the band gap of 1.75 eV, of which a film 500 nm thick on a mirror, with no reflection at its front, absorbs 13.2 by direct transitions. With only the radiative loss of a perfect absorber with that gap, a film's efficiency would be 17.6%. That is as uncertain as the absorption near the edge.", "The shift exceeds the gap that it corrects, so the strength of the absorption near the edge is uncertain. Where that absorption is strong, the index is uncertain too, even at long wavelengths. In a magnet one shift for all transitions is crude, and those within an ion's own shell, which colour many such crystals, are missing.", "The order of its spins splits polarisations that the given structure makes alike, so the spread of the onsets is unsure, and the birefringence may owe something to that order.", "The remaining notes are on the crystal's structure and ground state.", "The crystal's structure is within 0.1 Å of space group Fm-3m.", "The crystal's relaxation began in space group Fm-3m with 10 atoms in the primitive cell, and didn't keep that symmetry."]}, "run_times": {"this_property": ["HSE06 single point with band energies (20 atoms, 32 k-points, bands at 3 k-points, spin-polarised): 2.6 min on 32 vCPUs (Intel Xeon).", "r²SCAN+U single point with independent-particle optics, 2 runs (20 atoms, 200 k-points, spin-polarised): 2.1 min (1 k-point for the optics, 84 empty bands) and 12 min (112 empty bands, k·p interpolation between the k-points) on 16 vCPUs.", "Together these used 5.2 vCPU-hours."]}}